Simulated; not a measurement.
{"formula": "LaAcO2Te", "space_group": "I4mm", "property": "phonon spectrum", "method": {"name": "harmonic phonons by finite displacements in r²SCAN", "program": "The DFT code for the forces and phonopy 4.13 for the interpolation, with our own scripts for the force constants and sums", "known_error": "In our tests of r²SCAN on insulators without moments, the highest optical frequency at Γ, without any longitudinal shift, was typically 1.3% from the measured one (91 crystals) and the entropy at 298 K 1.2% (62), with nine in ten within about 6 and 4%, but one soft polar mode was 30% too low."}, "notes": ["The force constants are from frozen waves at 10 distinct wavevectors, on a superlattice that is at least 11 Å across.", "The LO–TO splitting is from Born charges and ε∞ found by perturbation theory with r²SCAN.", "The optical frequencies at Γ are without the shift of the longitudinal modes.", "The sums over the modes are given whether or not the crystal survives to each temperature, and leave out anharmonicity and thermal expansion.", "An instability between the calculated wavevectors could be missed, as could a weak one to a uniform strain.", "The Debye temperature is that of a Debye spectrum with the same mean frequency, and can lie far from the usual one, which rests on the sound waves.", "The dispersion's lines are in the reciprocal axes of the conventional cell, and run from Γ up to the wave that doubles the primitive cell. A point with * is interpolated, which is least sure for the lowest branches, and can make a real mode imaginary. At ζ = 0 the longitudinal modes have their shift for that direction.", "Wavevectors q are in the reciprocal axes of the conventional cell.", "The vibrations are calculated without spin–orbit coupling, which can shift them with such heavy atoms.", "The remaining notes are on the crystal's structure and ground state.", "The gap in r²SCAN is typically 20 to 30% too narrow, by our tests.", "With spin–orbit coupling a gap in r²SCAN is usually too narrow, so it needn't be nearer the real one than the gap without."], "values": {"has_imaginary_modes": false, "highest_frequency_cm-1": 512, "optical_frequencies_at_gamma_cm-1": [71, 71, 88, 106, 106, 175, 285, 285, 301, 401, 407, 407], "highest_longitudinal_frequency_at_gamma_cm-1": 512, "frequencies_at_zone_boundary_cm-1": {"q = (0, 0, 1)": [29, 29, 62, 62, 74, 95, 107, 107, 171, 287, 287, 300, 407, 407, 512], "q = (1/2, 0, 1/2)": [55, 73, 79, 80, 85, 95, 101, 158, 175, 312, 322, 335, 366, 435, 447], "q = (1/2, 1/2, 0)": [78, 92, 93, 99, 99, 101, 131, 181, 183, 250, 276, 279, 294, 492, 504]}, "dispersion_cm-1": {"(ζ, 0, 0)": {"ζ = 0": [0, 0, 0, 71, 88, 90, 106, 108, 175, 285, 301, 401, 403, 407, 426], "ζ = 1/4*": [38, 47, 71, 75, 86, 101, 102, 136, 166, 298, 304, 351, 395, 432, 444], "ζ = 1/2": [55, 70, 79, 80, 87, 95, 101, 156, 176, 314, 319, 335, 366, 439, 444], "ζ = 3/4*": [55, 62, 63, 63, 87, 89, 102, 147, 159, 300, 300, 378, 393, 394, 451], "ζ = 1": [29, 29, 62, 62, 74, 95, 107, 107, 171, 287, 287, 300, 407, 407, 512]}, "(ζ, ζ, 0)": {"ζ = 0": [0, 0, 0, 71, 88, 90, 106, 108, 175, 285, 301, 401, 403, 407, 426], "ζ = 1/8*": [26, 37, 55, 76, 86, 96, 113, 119, 169, 279, 300, 368, 394, 434, 442], "ζ = 1/4": [52, 68, 82, 85, 86, 100, 121, 146, 170, 269, 295, 333, 355, 467, 468], "ζ = 3/8*": [80, 80, 88, 92, 94, 104, 125, 172, 180, 260, 282, 297, 311, 486, 494], "ζ = 1/2": [78, 92, 93, 99, 99, 101, 131, 181, 183, 250, 276, 279, 294, 492, 504]}, "(0, 0, ζ)": {"ζ = 0": [0, 0, 0, 71, 71, 106, 106, 118, 175, 285, 285, 301, 407, 407, 512], "ζ = 1/4*": [10, 10, 23, 70, 70, 106, 106, 116, 174, 285, 285, 301, 407, 407, 512], "ζ = 1/2": [19, 19, 44, 67, 67, 107, 107, 111, 173, 286, 286, 300, 407, 407, 512], "ζ = 3/4*": [26, 26, 64, 64, 64, 102, 107, 107, 172, 286, 286, 300, 407, 407, 512], "ζ = 1": [29, 29, 62, 62, 74, 95, 107, 107, 171, 287, 287, 300, 407, 407, 512]}}, "density_of_states": {"bin_width_cm-1": 40, "percent_of_modes": [1, 18, 26, 7, 9, 0, 3, 13, 6, 4, 3, 8, 3]}, "mean_frequency_cm-1": 206, "mean_frequency_by_element_cm-1": {"La": 130, "Ac": 103, "O": 357, "Te": 82}, "debye_temperature_of_the_mean_frequency_K": 395, "widest_gap_cm-1": 67, "branch_groups": [{"branches": 9, "range_cm-1": [0, 183], "kinetic_energy_percent": {"Te": 33, "Ac": 33, "La": 32}}, {"branches": 6, "range_cm-1": [250, 512], "kinetic_energy_percent": {"O": 97}}], "zero_point_energy_meV_per_atom": 38.3, "vibrational_free_energy_meV_per_atom": {"50 K": 38, "100 K": 33, "200 K": 14, "298 K": -16, "600 K": -147, "1000 K": -379}, "vibrational_entropy_J_per_K_mol_atoms": {"50 K": 4.6, "100 K": 12.4, "200 K": 24.3, "298 K": 32.8, "600 K": 49.2, "1000 K": 61.8}, "isochoric_heat_capacity_J_per_K_mol_atoms": {"50 K": 8.2, "100 K": 14.2, "200 K": 20.1, "298 K": 22.4, "600 K": 24.2, "1000 K": 24.7}, "isochoric_specific_heat_at_298_K_J_per_g_K": 0.213, "mean_on_site_force_constant_N_per_m": {"La": 167, "Ac": 182, "O": 127, "Te": 55}, "rms_displacement_along_one_axis_at_298_K_Å": {"La": 0.079, "Ac": 0.077, "O": 0.088, "Te": 0.102}, "rms_displacement_along_one_axis_at_0_K_Å": {"La": 0.034, "Ac": 0.03, "O": 0.058, "Te": 0.041}, "rms_displacement_by_axis_at_298_K_Å": {"La": {"c": 0.082, "perpendicular to c": 0.078}, "Ac": {"c": 0.082, "perpendicular to c": 0.075}, "O": {"c": 0.098, "perpendicular to c": 0.083}, "Te": {"c": 0.102, "perpendicular to c": 0.102}}}, "structure": {"cell": {"a": 4.194, "c": 13.407}, "sites": [["La", "2a", 0, 0, 0], ["Ac", "2a", 0, 0, 0.3165], ["O", "4b", 0, 0.5, 0.4134], ["Te", "2a", 0, 0, 0.6572]], "relaxed_in": "r²SCAN", "starting_structure": "a calculated one from the Alexandria database"}, "ground_state": {"method": "r²SCAN", "program": "dft", "energy_above_hull_meV_per_atom": 6, "magnetic_order": "none"}, "notes_on_the_results": {"notes": ["The zone's boundary is listed only where a wave doubles the cell. The softest mode there has 57% of its kinetic energy on Ac and 34% on La, and moves the atoms mostly perpendicular to c."]}, "run_times": {"this_property": ["r²SCAN single point, 29 runs: from 23 s (5 atoms, 256 k-points) to 1.9 min (10 atoms, 128 k-points) on 4 vCPUs (Intel Xeon), summing to 42 min.", "r²SCAN single point, 31 runs (20 atoms, 64 k-points): 18 s to 1.7 min each on 16 vCPUs, summing to 27 min.", "r²SCAN DFPT permittivity and Born charges with their ground state (5 atoms, 147 k-points, 256-point k-mesh for the field's response in a reduced basis, 1,872-point k-mesh for the sum of the electric susceptibility): 6.2 min on 4 vCPUs (Intel Xeon).", "phonopy, phonon spectrum and thermal properties from given force constants (5 atoms): 2 s on 4 vCPUs (AMD EPYC).", "phonopy, phonon density of states from given force constants (5 atoms): 2 s on 4 vCPUs (AMD EPYC).", "phonopy, phonon dispersion from given force constants (5 atoms): 2 s on 4 vCPUs (AMD EPYC).", "Together these used 11 vCPU-hours."]}}